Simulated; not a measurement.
{"formula": "C6H6IN", "space_group": "P3_2", "property": "refractive index and optical absorption", "method": {"name": "r²SCAN+rVV10 by independent particles, moved to HSE06's gap, without excitons, local fields, phonons or spin–orbit coupling", "program": "dft", "known_error": "In our tests on three crystals of molecules or rare-gas atoms the refractive index was 6 to 9% too high, partly because their relaxed cells are denser than the measured ones."}, "notes": ["Local fields, which are strong in a molecule or a molecular ion, would lower the index most along its bonds, and can halve the birefringence. If p, d or f levels of I form a band edge, spin–orbit coupling mixes them, which can brighten a weak or forbidden transition, though not one that parity forbids.", "The onsets rest on HSE06's gap, which is too narrow in such crystals, and leave out excitons, which lower a real edge and so take back much of that error, or reverse it. In our two tests, that gap lay 0.3 and 0.4 eV above the measured edge of absorption.", "Coordinates of k are in the reciprocal axes of the conventional cell.", "The remaining notes are on the crystal's structure and ground state.", "In a crystal of molecules, the gap in r²SCAN+rVV10 was typically 35 to 45% narrower than by G₀W₀ in our tests."], "structure": {"cell": {"a": 11.159, "c": 4.441}, "sites": [["C", "3a", 0.005, 0.3203, 0], ["C", "3a", 0.0662, 0.2492, 0.1291], ["C", "3a", 0.0747, 0.4259, 0.7917], ["C", "3a", 0.0884, 0.7976, 0.3753], ["C", "3a", 0.1239, 0.7273, 0.17], ["C", "3a", 0.2092, 0.4645, 0.7081], ["H", "3a", 0.0237, 0.4777, 0.6934], ["H", "3a", 0.0582, 0.1143, 0.4482], ["H", "3a", 0.0482, 0.6217, 0.111], ["H", "3a", 0.2199, 0.0763, 0.7862], ["H", "3a", 0.2536, 0.2406, 0.1473], ["H", "3a", 0.2627, 0.5457, 0.543], ["N", "3a", 0.1428, 0.0034, 0.6585], ["I", "3a", 0.4662, 0.1953, 0.4734]], "relaxed_in": "r²SCAN+rVV10", "starting_structure": "a measured one from the Crystallography Open Database"}, "values": {"refractive_index_at_long_wavelengths": 1.89, "electronic_permittivity": 3.57, "refractive_index_at_589_nm": 1.95, "refractive_index_at_589_nm_by_polarisation": {"across c": 2.01, "along c": 1.83}, "birefringence_at_long_wavelengths": 0.157, "birefringence_at_589_nm": 0.175, "abbe_number": 20, "onset_of_direct_absorption_at_1_per_μm_eV": 4.25, "onset_above_band_gap_eV": 0.22, "onset_of_direct_absorption_at_10_per_μm_eV": 4.57, "direct_absorption_at_589_nm_per_μm": 0, "efficiency_of_an_ideal_solar_cell_0.5_μm_thick_by_direct_absorption_percent": 0.0}, "ground_state": {"method": "r²SCAN+rVV10", "program": "dft", "energy_above_hull_meV_per_atom": 246, "magnetic_order": "none"}, "notes_on_the_results": {"notes": ["Every transition is moved up by 0.76 eV, which makes the least direct gap 4.25 eV, as in HSE06. The band gap in HSE06 is 4.02 eV, and without phonons nothing is absorbed between the two.", "The transition across r²SCAN+rVV10's least direct gap, at a point near k = (0.5, −0.39, 0.44), is weak: its Kane energy 2|p|²/m is 0.05 eV, as a mean over polarisations (0.07 across c and 0.01 along c). The first transition at that point whose mean Kane energy is 1 eV or more lies 0.55 eV higher.", "Up to 11 eV, the mean ε₂, smoothed by 0.1 eV, has 6 peaks, of which the lowest in energy and the most prominent are 4.4 at 4.9 eV, 6.9 at 6.1 eV, 4.2 at 7.6 eV and 3.1 at 9.5 eV."]}, "run_times": {"this_property": ["HSE06 single point with band energies (42 atoms, 20 k-points, bands at 4 k-points): 55 s on 16 vCPUs (AMD EPYC).", "r²SCAN+rVV10 single point with independent-particle optics (42 atoms, 45 k-points, 188 bands, k·p interpolation between the k-points): 55 s on 16 vCPUs (Intel Xeon).", "r²SCAN+rVV10 single point with independent-particle optics (42 atoms, 45 k-points, 1 k-point for the optics, 62 empty bands): 26 s on 16 vCPUs (AMD EPYC).", "Together these used 36 vCPU-minutes."]}}